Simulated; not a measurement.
{"formula": "MgTi4AlN2", "space_group": "P-6m2", "property": "Bader charges", "method": {"name": "r²SCAN, with Bader's analysis of the density", "program": "our DFT code", "known_error": "In our tests on over 100 crystals, our DFT code's and VASP's mean charges of an element differed by 0.01 e in the median, and by about 0.3 e at most, in perchlorates, where our DFT code's match a calculation with all the electrons."}, "notes": ["Sites are numbered by element in the order of the structure's list, and are given only where an element's atoms differ by 0.05 e or more.", "A Bader charge is not an oxidation state: in a salt it's usually smaller, and in an alloy it also counts how the atoms share the space.", "Our own script averages the atoms' charges, and gives any maximum of the density on a bond between two like atoms of a non-metal or metalloid to those atoms.", "Electrons between the atoms, as in an electride, count as an atom's unless the density has a maximum there."], "caution": "Some of these results are doubtful; see the notes after them.", "values": {"mean_charges_e": {"Mg": null, "Ti": 0.88, "Al": -0.85, "N": -1.93}, "charges_of_unlike_sites_e": {"Ti1": 1.36, "Ti2": 0.4}, "mean_basin_volumes_Å3": {"Mg": 8.0, "Ti": 14.3, "Al": 21.1, "N": 11.5}, "electrons_outside_the_atoms_per_formula_unit": null}, "structure": {"cell": {"a": 3.008, "c": 14.084}, "sites": [["Mg", "1a", 0, 0, 0], ["Ti", "2g", 0, 0, 0.3418], ["Ti", "2h", "1/3", "2/3", 0.1797], ["Al", "1d", "1/3", "2/3", 0.5], ["N", "2i", "2/3", "1/3", 0.259]], "relaxed_in": "r²SCAN", "starting_structure": "a calculated one from the Open Quantum Materials Database"}, "ground_state": {"method": "r²SCAN", "program": "our DFT code", "energy_above_hull_meV_per_atom": 41, "magnetic_order": "none"}, "notes_on_the_results": {"notes": ["The density has maxima away from the nuclei, whose 0.12 electrons per formula unit belong to no atom.", "Some are so faint that a small change of the density could remove them. Mg has +1.31 e with them and about +1.19 without, so its charge is not settled."]}, "run_times": {"this_property": ["Our DFT code, r²SCAN single point with Bader charges (8 atoms, 1,024 k-points): 22 s on 4 vCPUs (AMD EPYC)."]}}